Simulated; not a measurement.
{"subject": "4H-SiC with Ge on 1.56% of the Si sites (7.6×10²⁰ cm⁻³)", "series": ["Dopants on 1.56% of the Si sites of 4H-SiC (7.6×10²⁰ cm⁻³)", "Ge on Si in 4H-SiC"], "host": {"name": "4H-SiC", "space_group": "P6_3mc", "conventional_vectors_ang": {"a": [1.539, -2.665, 0.0], "b": [-3.078, 0.0, 0.0], "c": [0.0, 0.0, -10.077]}, "about": "Its lattice was relaxed beforehand in our DFT code, with r²SCAN.", "conduction_edge_at": "M", "valence_edge_at": "Γ"}, "cell": {"about": "One neutral dopant in a periodic cell with the undoped lattice, so the dopants form an ordered array, all of them substitutional, with no pairs, clusters or compensating defects. It doesn't show whether so much can be dissolved, or how much of it would be active in a real sample. In particular, one neutral dopant can't form a negative DX centre by taking another's electron.", "formula": "Si63C64Ge", "nearest_dopants_apart_ang": 10.1, "vectors_ang": [[0.0, 0.0, 10.077], [12.311, 0.0, 0.0], [-6.156, 10.662, 0.0]]}, "structure": {"method": "r²SCAN in VASP 6.6.1 (our patched build), on a k-mesh of 3×3×3, through Γ, with our own optimiser. PBEsol first relaxed 12 starts with no symmetry in a cell of 72 atoms: the dopant on each of the 2 distinct sites, and on the best one or two, with its neighbours moved out or in, with a bond broken in either of two ways, and shaken. r²SCAN then relaxed the lowest few there, each with the symmetry that it nearly had, and the best once more with no symmetry and a bond stretched. The lowest, and up to three others that might be lower at this concentration, were then relaxed in this cell. A form with less symmetry is taken only if it's lower by about 0.03 eV. In r²SCAN, a dopant whose valence differs from the replaced atom's began with a moment, and unless one is given lost it, or was lower without it. A hybrid's own relaxation, which wasn't run, might trap a carrier that this leaves free.", "site": "Si 2b, beside 4 C (hexagonal)", "point_group": "3m", "keeps_the_site's_symmetry": true, "dopant's_move_ang": 0.0, "bonds_ang": ["C 1.957", "C 1.957", "C 1.957", "C 1.966"], "the_replaced_atom's_bonds_ang": ["C 1.886", "C 1.886", "C 1.886", "C 1.895"], "atoms_near_the_dopant_ang": ["Ge 0.000 0.000 0.000", "C 1.597 0.922 -0.656", "C -1.597 0.922 -0.656", "C 0.000 -1.844 -0.656", "C 0.000 0.000 1.966", "Si -1.549 2.676 -0.003", "Si 1.543 -2.680 -0.003", "Si 3.092 0.003 -0.003", "Si 1.549 2.676 -0.003", "Si -3.092 0.003 -0.003", "Si -1.543 -2.680 -0.003", "Si 1.549 0.894 -2.531", "Si 1.545 0.892 2.533", "Si -1.549 0.894 -2.531", "Si -1.545 0.892 2.533", "Si 0.000 -1.788 -2.531", "Si 0.000 -1.784 2.533", "C 0.000 3.553 -0.631", "C 3.077 -1.777 -0.631", "C -3.077 -1.777 -0.631", "C 1.539 -0.889 -3.142", "C 0.000 1.777 -3.142", "C -1.539 -0.889 -3.142", "C -1.539 2.665 1.893", "C 1.538 -2.666 1.893", "C 3.077 0.001 1.893", "C 1.539 2.665 1.893", "C -3.078 0.001 1.893", "C -1.538 -2.666 1.893"], "other_forms": [{"energy_over_it_eV": 0.03, "site": "Si 2a, beside 4 C (quasi-cubic)", "point_group": "3m", "keeps_the_site's_symmetry": true, "dopant's_move_ang": 0.01, "bonds_ang": ["C 1.954", "C 1.954", "C 1.954", "C 1.957"]}], "notes": ["Another site or form lies close, and the other methods might prefer it."]}, "lattice_strain": {"method": "r²SCAN in VASP 6.6.1 (our patched build): the doped cell's stress, less the undoped cell's and corrected for the plane waves' cutoff and the forces left on its atoms, over the host's stiffness. This is the strain that would free the cell, to first order, averaged over the dopant's orientations. It includes the free carriers' own effect. The bands below are at the undoped lattice, and the gap's further change is the undoped host's under this strain, in r²SCAN.", "known_error": "Against measured lattices, for 17 dopants in Si, Ge, diamond, GaAs, GaSb and two oxides, the median error in the strain over the dopants' density was 0.25 Å³, or 9%, with every sign right, which passed our check. In those oxides, Nb's in SrTiO₃ was 1% too large, and Sn's in In₂O₃ 37% too small. It has no layered host.", "mean_linear_strain_percent": 0.077, "by_axis_percent": {"across c": 0.077, "along c": 0.077}, "linear_strain_over_the_dopants'_density_ang3": 1.02, "gap's_further_change_eV": -0.001}, "bands": {"method": "Each method is a self-consistent run in VASP 6.6.1 (our patched build) on the structure above, with a Gaussian smearing of 0.08 eV and no spin–orbit coupling. Our own script unfolds its orbitals by projecting them on the host's Bloch states. A doped cell's band edge is where most of the weight of the host's edge state has gone, so the dopant's own states may lie in the gap beyond it. Where the dopant splits degenerate states, an edge or valley is the mean of those that fold onto one k-point of the cell. Changes are from the same cell with no dopant, and an edge's own shift is against the mean potential at the cores of the host's atoms beyond the dopant's neighbours. A share on an atom is that of the weight within all the atoms' spheres. Carriers count as free where over half of their orbital (or 35%, if that gives a whole number of them) lies on the host's few states nearest the edge, or nearly all on its nearest dozen, and the edge itself holds some. Two filled orbitals that share one such state evenly count as one. The plane waves reach 430 eV, with the PAW files C_GW, Ge_d_GW and Si_GW. The array folds host states near the conduction edge onto each other, and the dopant's self-consistent potential mixes them. The scattering potential is the root-mean-square matrix element between those that first become nearly level, about 0.00 eV from the edge and 1.18 Å⁻¹ apart, times the cell's volume. Where a second band is nearly level at the same wavevector, the mean includes the element with it too, which may be zero by symmetry. In the Born approximation the rate of scattering between them goes as its square. It isn't a mobility, and says nothing of scattering between other states. It's left out where the dopant mixes them strongly with further levels.", "known_error": "For 11 isovalent dopants in tetrahedral hosts and In₂O₃, HSE06's change of gap, with the lattice free, always had the measured sign, and a median error of 0.02 eV, or 18% (15 to 34% in the meta-GGAs). It missed our check on the differences between one host's dopants. In our tests on F in ZnO and Al in Si, a cutoff of 620 eV with finer grids moved the meta-GGAs' change of gap, Fermi level and mass by at most 1%. For Al in 54 atoms of Si, a finer k-mesh moved HSE06's by 3%, 1% and under 1%. The array's shape matters. For 147 dopants in two shapes of cell, scaled to one concentration, r²SCAN's change of gap differed by a median of 0.012 eV (28% of it), and for one in ten by over 0.04 eV, or more than its own size.", "HSE06, a screened hybrid": {"k_mesh": "2×2×2, shifted off Γ", "spin": "It was run without spin.", "outcome": "It gives no free carriers.", "undoped_gap_eV": 3.136, "gap_change_eV": 0.006, "conduction_edge": {"shift_eV": 0.011, "weight_kept_percent": 98, "on_the_dopant_percent": 0.9}, "valence_edge": {"shift_eV": 0.004, "weight_kept_percent": 99, "on_the_dopant_percent": 0.6}, "gap_between_the_cell's_filled_and_empty_bands_at_the_k_points_run_eV": 3.135, "conduction_band_at_the_level_that_one_electron_for_each_dopant_would_reach": {"slope_over_the_undoped_band's": 1.0, "at_each_pair_of_k_points": [1.01, 1.0], "with_only_the_seven_nearest_put_down_to_the_array": 1.0, "with_the_array's_own_slowing": 1.0, "weight_kept_percent": 99, "on_the_dopant_percent": 1.2, "mostly_in_its_shell": "d", "on_the_replaced_atom_when_undoped_percent": 1.1}, "scattering_potential_for_electrons_eV_ang3": 5.0}, "r²SCAN, a meta-GGA": {"k_mesh": "4×4×4, shifted off Γ", "spin": "It was run without spin.", "outcome": "It gives no free carriers.", "undoped_gap_eV": 2.605, "gap_change_eV": 0.006, "conduction_edge": {"shift_eV": 0.011, "weight_kept_percent": 99, "on_the_dopant_percent": 1.0}, "valence_edge": {"shift_eV": 0.005, "weight_kept_percent": 99, "on_the_dopant_percent": 0.6}, "gap_between_the_cell's_filled_and_empty_bands_at_the_k_points_run_eV": 2.604, "conduction_band_at_the_level_that_one_electron_for_each_dopant_would_reach": {"slope_over_the_undoped_band's": 1.0, "at_each_pair_of_k_points": [1.01, 1.0], "with_only_the_seven_nearest_put_down_to_the_array": 1.0, "with_the_array's_own_slowing": 1.0, "weight_kept_percent": 99, "on_the_dopant_percent": 1.2, "mostly_in_its_shell": "d", "on_the_replaced_atom_when_undoped_percent": 1.2}, "scattering_potential_for_electrons_eV_ang3": 5.0}, "TASK, a meta-GGA made for band gaps": {"k_mesh": "4×4×4, shifted off Γ", "spin": "It was run without spin.", "outcome": "It gives no free carriers.", "undoped_gap_eV": 2.955, "gap_change_eV": 0.007, "conduction_edge": {"shift_eV": 0.013, "weight_kept_percent": 99, "on_the_dopant_percent": 1.0}, "valence_edge": {"shift_eV": 0.006, "weight_kept_percent": 99, "on_the_dopant_percent": 0.6}, "gap_between_the_cell's_filled_and_empty_bands_at_the_k_points_run_eV": 2.955, "conduction_band_at_the_level_that_one_electron_for_each_dopant_would_reach": {"slope_over_the_undoped_band's": 1.0, "at_each_pair_of_k_points": [1.0, 1.0], "with_only_the_seven_nearest_put_down_to_the_array": 1.0, "with_the_array's_own_slowing": 1.0, "weight_kept_percent": 99, "on_the_dopant_percent": 1.2, "mostly_in_its_shell": "d", "on_the_replaced_atom_when_undoped_percent": 1.1}, "scattering_potential_for_electrons_eV_ang3": 5.0}, "LAK, a meta-GGA made for gaps and bonding": {"k_mesh": "4×4×4, shifted off Γ", "spin": "It was run without spin.", "outcome": "It gives no free carriers.", "undoped_gap_eV": 3.008, "gap_change_eV": 0.006, "conduction_edge": {"shift_eV": 0.011, "weight_kept_percent": 99, "on_the_dopant_percent": 0.9}, "valence_edge": {"shift_eV": 0.005, "weight_kept_percent": 99, "on_the_dopant_percent": 0.7}, "gap_between_the_cell's_filled_and_empty_bands_at_the_k_points_run_eV": 3.006, "conduction_band_at_the_level_that_one_electron_for_each_dopant_would_reach": {"slope_over_the_undoped_band's": 1.0, "at_each_pair_of_k_points": [1.01, 1.0], "with_only_the_seven_nearest_put_down_to_the_array": 1.0, "with_the_array's_own_slowing": 1.0, "weight_kept_percent": 99, "on_the_dopant_percent": 1.2, "mostly_in_its_shell": "d", "on_the_replaced_atom_when_undoped_percent": 1.2}, "scattering_potential_for_electrons_eV_ang3": 5.0}, "agreement": "The methods agree on the number of free carriers. At the undoped lattice the gap changes by no more than 0.01 eV in HSE06, r²SCAN, TASK and LAK."}, "run_times": ["PBEsol relaxation of a doped cell in VASP, 12 runs (72 atoms): 155 to 446 s each on 8 vCPUs (AMD EPYC, Intel Xeon).", "r²SCAN relaxation of a doped cell in VASP, 2 runs (72 atoms): 607 to 633 s each on 16 vCPUs (AMD EPYC).", "r²SCAN relaxation of a doped cell in VASP, 3 runs (72 to 128 atoms): 541 to 1,098 s each on 32 vCPUs (AMD EPYC, Intel Xeon).", "r²SCAN stress of the doped cell in VASP (128 atoms): 696 s on 32 vCPUs (Intel Xeon).", "r²SCAN stress of the undoped cell in VASP (128 atoms): 677 s on 32 vCPUs (AMD EPYC).", "r²SCAN bands of the doped cell in VASP (128 atoms): 2,835 s on 32 vCPUs (Intel Xeon).", "r²SCAN bands of the undoped cell in VASP (128 atoms): 882 s on 32 vCPUs (AMD EPYC).", "TASK bands of the doped cell in VASP (128 atoms): 692 s on 32 vCPUs (AMD EPYC).", "TASK bands of the undoped cell in VASP (128 atoms): 765 s on 32 vCPUs (AMD EPYC).", "LAK bands of the doped cell in VASP (128 atoms): 1,435 s on 32 vCPUs (AMD EPYC).", "LAK bands of the undoped cell in VASP (128 atoms): 744 s on 32 vCPUs (Intel Xeon).", "HSE06 bands of the doped cell in VASP (128 atoms): 7,534 s on 32 vCPUs (AMD EPYC).", "HSE06 bands of the undoped cell in VASP (128 atoms): 5,577 s on 32 vCPUs (AMD EPYC)."]}